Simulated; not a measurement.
{"formula": "Mg8Ag6In", "space_group": "R-3", "property": "relaxed structure and formation energy", "method": {"name": "r²SCAN", "program": "dft", "known_error": "On alloys and other crystals with few anions or none in our tests, it missed measured formation enthalpies by 0.05 eV per atom and volumes by 1.5% on average. Its competing phases and elements may have used any of our builds. Put on one zero, their energies agreed within 0.13 meV per atom in nine of ten, but about one magnetic run in fifty ended in another state."}, "notes": ["A learned potential took the relaxation's first steps, and DFT finished it. No distortion of lower symmetry was looked for, except any that an order of spins or orbitals brings, so the crystal may be unstable against one.", "The hull is built from a list of measured and predicted phases of these elements, in the same method. Most of those were relaxed by a learned potential and then loosely by DFT, which in a few left the potential's cell as it was.", "In our tests the cohesive energies of 22 transition metals missed by 0.4 eV per atom on average, and a compound carries its elements' errors in proportion.", "The states at the Fermi level are averaged over about 0.1 eV.", "A label such as Mg1 counts that element's sites, in the structure's order.", "The formation energy is relative to hcp Mg, fcc Ag and tetragonal In.", "Our list of phases has no other structure of this formula, so none was compared."], "structure": {"cell": {"a": 8.009, "c": 16.958}, "sites": [["Mg", "6c", 0, 0, 0.3326], ["Mg", "18f", 0.0003, 0.335, 0.7837], ["Ag", "18f", 0.0007, 0.3386, 0.9499], ["In", "3a", 0, 0, 0]], "relaxed_in": "r²SCAN", "before_relaxation": {"source": "a calculated one from the Alexandria database", "space_group": "R-3", "cell": {"a": 8.06, "c": 17.149}, "sites": [["Mg", "6c", 0, 0, 0.3341], ["Mg", "18f", 0.001, 0.3358, 0.7838], ["Ag", "18f", 0.0009, 0.34, 0.9492], ["In", "3a", 0, 0, 0]]}}, "values": {"formation_energy_eV_per_atom": -0.114, "energy_above_hull_meV_per_atom": 80, "cohesive_energy_eV_per_atom": 2.33, "band_gap_eV": 0.0, "states_at_fermi_level_per_eV_per_atom": 0.41, "unenhanced_sommerfeld_coefficient_mJ_per_K2_per_mol_of_atoms": 0.97, "density_g_per_cm3": 5.06, "volume_Å3_per_atom": 20.94, "magnetic_order": "none", "dimensions_of_bonding": 3, "is_polar": false, "nearest_neighbours_Å": {"Mg–Ag": 2.78, "Ag–In": 2.84}, "neighbours": {"Mg1": "6 Ag (3 at 2.78 and 3 at 2.79 Å) and 6 Mg at 3.33 Å", "Mg2": "5 Ag at 2.82 to 2.92 Å, 5 Mg (2 at 3.15, 1 at 3.16 and 2 at 3.33 Å) and 1 In at 3.32 Å", "Ag": "7 Mg at 2.78 to 2.92 Å, 1 In at 2.84 Å and 3 Ag (1 at 3.10 and 2 at 3.20 Å)", "In": "6 Ag at 2.84 Å and 6 Mg at 3.32 Å"}, "lowest_mixture_of_other_formulas": [{"formula": "MgAg", "space_group": "Pm-3m", "share_of_atoms": 0.8, "formation_energy_eV_per_atom": -0.211, "structure_is_from": "the Materials Project"}, {"formula": "Mg2In", "space_group": "P-62m", "share_of_atoms": 0.2, "formation_energy_eV_per_atom": -0.13, "structure_is_from": "the Materials Project"}], "energy_above_that_mixture_meV_per_atom": 80}, "notes_on_the_results": {"notes": ["No lower state came from starting with parallel spins."]}, "run_times": {"relaxation_and_ground_state": ["The learned potential PET-MAD, first guess at the structure, which DFT may not use (15 atoms): 8 s on 4 vCPUs (AMD EPYC).", "r²SCAN single point, 2 runs (15 atoms): 11 s (5×5×5 k-mesh, light settings) and 21 s (50 k-points, spin-polarised) on 4 vCPUs (Intel Xeon).", "r²SCAN single point, 3 runs (15 atoms): from 7 s (5×5×5 k-mesh, spin-polarised, light settings) to 12 s (324 k-points) on 16 vCPUs (Intel Xeon), summing to 28 s.", "r²SCAN relaxation, 2 runs (15 atoms): 11 s (5×5×5 k-mesh, 5 steps) and 21 s (324 k-points, 4 steps) on 16 vCPUs (Intel Xeon).", "r²SCAN single point with band energies (15 atoms, 162 k-points, bands at 112 k-points): 15 s on 16 vCPUs (Intel Xeon).", "Together these used 23 vCPU-minutes."]}}